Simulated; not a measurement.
{"step": "hfac* + O* → CF3C(O)CC(CF3)O* + OH*", "abbreviations": {"hfac": "hexafluoroacetylacetonate, C5HO2F6"}, "face": "Rh(211)", "about": "Part of a network of reactions for the thermal atomic layer deposition of Rh on itself. The slab was cut from the crystal at rev-vdW-DF2's lattice (a = 3.811 Å), and is 8.4 Å thick, with its lowest 50% of atoms held. It has (111) terraces three atoms wide, between (100) steps. In rev-vdW-DF2's tests of this slab with Cl, CO and an adatom, a finer k-mesh than the energies' moved an energy of adsorption by up to 0.02 eV (1.3%), a wider cell (where the site was the same) by 0.006 eV (0.4%), and more held layers by 0.03 eV (1.7%), where the percentages are of those energies' mean size. The clean slab has no moment in rev-vdW-DF2, but r²SCAN+rVV10 has a magnetic state that is 2 meV an atom lower, which isn't used.", "method": "Plane-wave PAW DFT in our DFT code. rev-vdW-DF2 made the structures and vibrations, from starts that learned potentials proposed, and r²SCAN+rVV10, optB88-vdW and RPBE are single points on those structures. optB88-vdW is close kin to rev-vdW-DF2, so their agreement shows little, and RPBE has no dispersion, so it binds large fragments too weakly. A star marks what is adsorbed. Each fragment is alone in its cell on a clean face, where a film that grows is crowded and rough. Energies are electronic, with no zero-point energy unless they say so. The slab is Rh120, with its lowest 60 atoms held, in a cell of 1.78 nm² by 27.5 Å, with a dipole correction. Its k-mesh is 2×2 shifted for structures and 2×2 shifted for energies, which are extrapolated from a Gaussian smearing of 0.2 eV. Each energy had a search for lower electronic states. rev-vdW-DF2's also tested for a magnet, and the other methods have spin only where it found one. Wavenumbers are with the slab held still, so by the reduced mass the stretch of a bond to one of its atoms is too low, by up to about half where that atom is much the lighter. Reactants and products are each at their lowest found, and apart, from runs that aren't among those timed here. Atoms count as bonded within 1.22 times the sum of their covalent radii plus 0.1 Å, and hollows of different stacking aren't told apart.", "search": "The learned potential PET-MAD began 18 scans and 40 guesses with the bonds half made, and refined the lowest, which it also tried at 24 other places. Another learned potential climbed from 32 copies of the lowest tops. DFT tried 4 of the lowest paths, and a lower one may exist. Moves between sites and conformers are taken to be faster than the step. One calculator jumped between all these structures, which is the likely cause of any warning on its trajectory's energy.", "known_errors": ["Against 15 barriers of small molecules on Ru, Rh, Ir and NiAl, derived from measurements (three are those of functionals that match molecular beams, one of them RPBE), the mean absolute error was 0.41 eV (46% of the mean size) in rev-vdW-DF2, 0.50 (55%) in r²SCAN+rVV10, 0.35 (39%) in optB88-vdW and 0.16 (18%) in RPBE. On average rev-vdW-DF2 put the 7 from the gas 0.56 eV (77%) too low, the 5 splittings on the surface 0.29 eV (31%) too low and the 3 recombinations 0.28 eV (22%) too high. In rev-vdW-DF2, 29 differences between them of over 0.2 eV (0.87 on average) were 58% off, and 86% had the right sign. So rev-vdW-DF2 missed our pass mark (0.2 eV and 25%, with differences under 50% off and 85% right in sign). RPBE met it. Trends between faces are barely tested. No measured case had a halogen, a precursor or a large ligand, or was on Mo or a silicide.", "A random 162 steps were searched again on PET-MAD alone, about three times as hard and from another seed. In rev-vdW-DF2 its top was over 0.1 eV lower (about 14% of a typical barrier) in 24, and that much higher in 11. Only 10 of the lower ones were converged saddles that lead to the products, and those were at most 0.5 eV lower.", "As a test of the program alone, VASP made r²SCAN+rVV10 single points on the same structures for 1099 steps of smaller fragments without spin. Its barriers differed from our DFT code's by a mean 0.004 eV (0.6% of their mean size), and by at most 0.03."], "outcome": "The top is a saddle that was converged on DFT's forces, with a negative curvature along its mode. DFT relaxations from its two sides gave the structures before and after it. Those could stop at 0.05 eV/Å, so either may be a shelf and no true minimum.", "top_above_the_reactants_eV": {"rev-vdW-DF2": 1.37, "r²SCAN+rVV10": 1.56, "optB88-vdW": 1.37, "RPBE": 0.92, "range": "0.64 eV, 49% of their mean size (0.19 eV without RPBE)"}, "reaction_energy_eV": {"rev-vdW-DF2": 0.21, "r²SCAN+rVV10": 0.08, "optB88-vdW": 0.28, "RPBE": 0.42, "range": "0.34 eV, 137% of their mean size (0.20 eV without RPBE)", "signs": "agree"}, "rates": {"about": "By transition-state theory, at kT/h over the highest in free energy of the top and the two sides, with no tunnelling, diffusion or count of equivalent paths. Where two fragments meet, a constant is per site, and is to be multiplied by both coverages. The adsorbate's atoms vibrate harmonically on a rigid slab, with imaginary modes and those under 50 cm⁻¹ raised to that, which understates the entropy of what is loosely bound.", "°C": [200, 300, 400], "forward": {"rev-vdW-DF2_zero_point_change_to_the_top_eV": -0.15, "rev-vdW-DF2_prefactor_over_the_top_at_300_°C_per_s": "2.7e+13", "log10_rate_constant_per_s": {"rev-vdW-DF2": [0.4, 2.7, 4.4], "r²SCAN+rVV10": [-1.7, 1.0, 2.9], "optB88-vdW": [0.4, 2.7, 4.3], "RPBE": [5.1, 6.6, 7.7], "range": [6.8, 5.6, 4.8], "range_without_RPBE": [2.1, 1.7, 1.5]}}, "backward": {"rev-vdW-DF2_zero_point_change_to_the_top_eV": -0.11, "rev-vdW-DF2_prefactor_over_the_top_at_300_°C_per_s": "2.7e+13", "log10_rate_constant_per_s": {"rev-vdW-DF2": [2.2, 4.2, 5.6], "r²SCAN+rVV10": [-1.1, 1.4, 3.2], "optB88-vdW": [3.0, 4.8, 6.1], "RPBE": [9.3, 10.0, 10.6], "range": [10.4, 8.6, 7.4], "range_without_RPBE": [4.1, 3.4, 2.9]}}}, "in_rev-vdW-DF2": {"apart": {"hfac*": "O to 2 Rh (×2); C to 1 Rh (×3)", "O*": "O to 2 Rh", "OH*": "O to 2 Rh", "CF3C(O)CC(CF3)O*": "O to 2 Rh (×2); C to 1 Rh (×2); C to 2 Rh"}, "along_the_path": {"before": {"eV_against_the_top_on_the_structures_mesh": -0.78, "parting_C3–H4_Å": 1.1, "forming_H4–O15_Å": 2.54, "bonded": "O to 1 Rh (×2); C to 1 Rh (×2); O to 3 Rh"}, "top": {"eV_against_the_top_on_the_structures_mesh": 0.0, "parting_C3–H4_Å": 1.48, "forming_H4–O15_Å": 1.16, "bonded": "O to 1 Rh (×2); C to 1 Rh (×2); O to 3 Rh"}, "after": {"eV_against_the_top_on_the_structures_mesh": -0.1, "parting_C3–H4_Å": 2.12, "forming_H4–O15_Å": 1.0, "bonded": "O to 1 Rh (×2); C to 1 Rh (×2); O to 3 Rh"}}, "at_the_top": {"bonds_to_the_slab_Å": {"O1–Rh(s)": [2.0], "C2–Rh(s)": [2.27], "C3–Rh(s)": [2.05], "O6–Rh(s)": [2.06], "O15–Rh(s)": [2.09, 2.1, 2.11]}, "own_bonds_Å": {"O1–C2": 1.32, "C2–C3": 1.43, "C3–C5": 1.41, "C5–O6": 1.27, "C5–C7": 1.54, "C7–F8": 1.35, "C7–F9": 1.35, "C7–F10": 1.35, "C2–C11": 1.54, "C11–F12": 1.36, "C11–F13": 1.35, "C11–F14": 1.35, "H4–O15": 1.16}, "bader_charge_e": -1.43, "bader_charges_e": {"O1": -0.98, "C2": 0.64, "C3": -0.25, "C5": 0.84, "O6": -1.04, "C7": 1.78, "F8": -0.61, "F9": -0.61, "F10": -0.62, "C11": 1.75, "F12": -0.63, "F13": -0.64, "F14": -0.61, "O15": -0.91}, "work_function_eV": {"clean": 5.14, "with_it": 5.64}, "d_band_centre_of_the_bonded_atoms_when_clean_eV": -1.74, "largest_move_of_a_slab_atom_Å": 0.09, "wavenumbers_cm-1": "945i 21 29 35 50 58 75 97 116 142 172 202 239 263 267 296 311 372 395 436 467 483 492 499 525 563 600 621 656 685 711 762 819 1034 1068 1086 1090 1100 1107 1132 1152 1197 1241 1396 1474", "structure_Å": "O1 0.00 0.00 1.85; C2 -0.67 1.12 2.08; C3 -0.20 2.44 1.79; H4 1.15 2.55 1.18; C5 -0.42 3.65 2.48; O6 -0.94 4.69 1.97; C7 0.14 3.85 3.90; F8 -0.81 4.30 4.73; F9 1.15 4.75 3.88; F10 0.63 2.69 4.40; C11 -1.87 0.92 3.02; F12 -2.60 2.05 3.18; F13 -2.71 -0.05 2.57; F14 -1.44 0.54 4.25; O15 2.04 2.67 0.45; Rh(s) -0.62 -0.62 0.06; Rh(s) -1.24 2.03 0.07; Rh(s) -1.68 4.69 0.05; Rh(s) 1.01 2.47 -1.36; Rh(s) 2.90 4.25 -0.65; Rh(s) 3.46 1.57 -0.65"}}, "notes": ["Whatever has over nine atoms other than H is in a wider cell than the rest. Each energy is taken against its own cell's clean slab."], "run_times": ["a search for a fragment's poses with the learned potential PET-MAD (134 atoms): 1,360 s on 16 vCPUs (AMD EPYC).", "a search for a step's saddles with the learned potential PET-MAD (135 atoms): 2,539 s on 16 vCPUs (AMD EPYC).", "rev-vdW-DF2 search for a saddle and its ends in our DFT code, with the learned potential PET-MAD choosing the steps, 2 runs (135 atoms): 1,459 to 8,826 s each on 16 vCPUs (AMD EPYC, Intel Xeon).", "rev-vdW-DF2 relaxation of a slab in our DFT code (120 atoms): 124 s on 16 vCPUs (AMD EPYC).", "rev-vdW-DF2 single point on a slab in our DFT code, with a search for lower electronic states, 3 runs (120 to 135 atoms): 92 to 2,444 s each on 16 vCPUs (AMD EPYC, Intel Xeon).", "r²SCAN+rVV10 single point on a slab in our DFT code, with a search for lower electronic states, 2 runs (120 to 135 atoms): 231 to 1,189 s each on 16 vCPUs (AMD EPYC, Intel Xeon).", "optB88-vdW single point on a slab in our DFT code, with a search for lower electronic states, 2 runs (120 to 135 atoms): 111 to 150 s each on 16 vCPUs (AMD EPYC).", "RPBE single point on a slab in our DFT code, with a search for lower electronic states, 2 runs (120 to 135 atoms): 76 to 179 s each on 16 vCPUs (AMD EPYC, Intel Xeon).", "searches for saddles and their ends with a learned potential, and not DFT (135 atoms): 30 s on one shared H100.", "rev-vdW-DF2 force constants of an adsorbate by finite differences in our DFT code, 3 runs (135 atoms): 1,624 to 3,344 s each on 16 vCPUs (AMD EPYC, Intel Xeon)."]}